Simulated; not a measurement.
{"formula": "Sr2PdSi", "space_group": "R3m", "property": "Bader charges", "method": {"name": "r²SCAN+rVV10, with Bader's analysis of the density", "program": "our DFT code", "known_error": "In our tests on over 100 crystals, our DFT code's and VASP's mean charges of an element differed by 0.01 e in the median, and by about 0.3 e at most, in perchlorates, where our DFT code's match a calculation with all the electrons."}, "notes": ["Sites are numbered by element in the order of the structure's list, and are given only where an element's atoms differ by 0.05 e or more.", "A Bader charge is not an oxidation state: in a salt it's usually smaller, and in an alloy it also counts how the atoms share the space.", "Our own script averages the atoms' charges, and gives any maximum of the density on a bond between two like atoms of a non-metal or metalloid to those atoms.", "Electrons between the atoms, as in an electride, count as an atom's unless the density has a maximum there."], "values": {"mean_charges_e": {"Sr": 0.99, "Pd": -1.24, "Si": -0.73}, "charges_of_unlike_sites_e": {"Sr1": 0.95, "Sr2": 1.03}, "mean_basin_volumes_Å3": {"Sr": 36.4, "Pd": 28.8, "Si": 29.2}}, "structure": {"cell": {"a": 4.297, "c": 24.551}, "sites": [["Sr", "3a", 0, 0, 0], ["Sr", "3a", 0, 0, 0.1667], ["Pd", "3a", 0, 0, 0.4166], ["Si", "3a", 0, 0, 0.7501]], "relaxed_in": "r²SCAN+rVV10", "starting_structure": "a calculated one from the Alexandria database"}, "ground_state": {"method": "r²SCAN+rVV10", "program": "our DFT code", "energy_above_hull_meV_per_atom": 48, "magnetic_order": "none"}, "run_times": {"this_property": ["Our DFT code, r²SCAN+rVV10 single point with Bader charges (4 atoms, 2,048 k-points): 33 s on 4 vCPUs (AMD EPYC)."]}}